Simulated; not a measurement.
{"formula": "Sr2Cu4Sn3Ge", "space_group": "P-4m2", "property": "band gap", "method": {"name": "HSE06, without phonons or spin–orbit coupling", "program": "dft", "known_error": "In our tests HSE06 closed several narrow gaps, of up to 0.3 eV, and an optical one of 0.75 eV. A zero can also be false where the real crystal has a lower symmetry."}, "values": {"band_gap_eV": 0.0, "band_gap_with_spin_orbit_eV": null}, "structure": {"cell": {"a": 4.468, "c": 10.643}, "sites": [["Sr", "2g", 0, 0.5, 0.2488], ["Cu", "1a", 0, 0, 0], ["Cu", "1b", 0.5, 0.5, 0], ["Cu", "2g", 0, 0.5, 0.6258], ["Sn", "1c", 0.5, 0.5, 0.5], ["Sn", "2g", 0, 0.5, 0.8723], ["Ge", "1d", 0, 0, 0.5]], "relaxed_in": "r²SCAN", "starting_structure": "a calculated one from the Alexandria database"}, "ground_state": {"method": "r²SCAN", "program": "dft", "energy_above_hull_meV_per_atom": 51, "band_gap_eV": 0.0, "band_gap_with_spin_orbit_eV": 0.0, "magnetic_order": "none"}, "notes_on_the_results": {"notes": ["HSE06 with spin–orbit coupling wasn't run, since so plain a metal would have no gap with it either."]}, "run_times": {"this_property": ["HSE06 single point with band energies (10 atoms, 72 k-points, bands at 7 k-points): 34 s on 16 vCPUs (AMD EPYC)."]}}